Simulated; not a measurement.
{"formula": "BaYInBr6", "space_group": "P-31c", "property": "electric field gradients and quadrupole couplings", "method": {"name": "r²SCAN+rVV10", "program": "dft", "known_error": "In our tests on 74 crystals, 83 quadrupole couplings of various elements lay typically 10% from the measured ones, and within 25% four times in five, though small ones can be far off."}, "notes": ["The gradients are for atoms at rest. Vzz is the tensor's principal value of largest size. A coupling is the size of eQVzz/h, for the isotope's tabulated quadrupole moment Q (Stone, IAEA, INDC(NDS)-0833, 2021).", "Spin–orbit coupling is left out, which can move the gradients at and beside In. In our tests it moved some heavy elements' by next to nothing, and Bi's in Bi₂Se₃ by over half.", "The remaining notes are on the crystal's structure and ground state.", "The gap of a halide in r²SCAN+rVV10 is typically 25 to 35% too narrow, by our tests."], "caution": "Some of these results are doubtful; see the notes after them.", "structure": {"cell": {"a": 7.892, "c": 12.768}, "sites": [["Ba", "2c", "1/3", "2/3", 0.25], ["Y", "2d", "2/3", "1/3", 0.25], ["In", "2b", 0, 0, 0], ["Br", "12i", 0.04, 0.3793, 0.6244]], "relaxed_in": "r²SCAN+rVV10", "starting_structure": "a calculated one from the Alexandria database"}, "values": {"sites": {"Ba": {"Vzz_1e21_V_per_m2": 5.32, "asymmetry": 0.0, "isotope": "137Ba", "quadrupole_coupling_size_MHz": 30.4, "highest_NQR_line_MHz": 15.2}, "Y": {"Vzz_1e21_V_per_m2": 0.45, "asymmetry": 0.0}, "In": {"Vzz_1e21_V_per_m2": 1.55, "asymmetry": 0.0, "isotope": "115In", "quadrupole_coupling_size_MHz": 29.0, "highest_NQR_line_MHz": 4.83}, "Br": {"Vzz_1e21_V_per_m2": 8.91, "asymmetry": 0.97, "isotope": "79Br", "quadrupole_coupling_size_MHz": 66.5, "highest_NQR_line_MHz": 38.1}}}, "ground_state": {"method": "r²SCAN+rVV10", "program": "dft", "energy_above_hull_meV_per_atom": 73, "magnetic_order": "none"}, "notes_on_the_results": {"notes": ["By Löwdin's projections, Br's p orbital along the axis of Vzz holds 1.75 electrons, and the two across it 1.84 each on average. These counts move charge from anions to cations, so they compare only between sites with like neighbours, and to about 0.03 electron. In our tests an imbalance of under 0.2 electron followed the gradient poorly.", "Where the asymmetry is near 1, Vzz's sign and axis say little."]}, "run_times": {"this_property": ["r²SCAN+rVV10 single point with electric field gradients (18 atoms, 75 k-points): 22 s on 16 vCPUs (Intel Xeon).", "r²SCAN+rVV10 single point (18 atoms, 75 k-points): 22 s on 16 vCPUs (Intel Xeon).", "Together these used 12 vCPU-minutes."]}}